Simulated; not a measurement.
{"step": "CHCCHCO* → CCCHCO* + H*", "face": "Ru(10-11)", "about": "Part of a network of reactions for the thermal atomic layer deposition of Ru on itself. The slab was cut from the crystal at rev-vdW-DF2's lattice (a = 2.711, c = 4.276 Å), and is 6.5 Å thick, with its lowest 50% of atoms held. In rev-vdW-DF2 its surface energy is 10% above that of the lowest face that was tried, (0001). In rev-vdW-DF2's tests of this slab with Cl, CO and an adatom, a finer k-mesh than the energies' moved an energy of adsorption by up to 0.02 eV (1.0%), a wider cell (where the site was the same) by 0.008 eV (0.4%), and more held layers by 0.09 eV (4.8%), where the percentages are of those energies' mean size.", "method": "Plane-wave PAW DFT in our DFT code. rev-vdW-DF2 made the structures and vibrations, from starts that learned potentials proposed, and r²SCAN+rVV10, optB88-vdW and RPBE are single points on those structures. optB88-vdW is close kin to rev-vdW-DF2, so their agreement shows little, and RPBE has no dispersion, so it binds large fragments too weakly. A star marks what is adsorbed. Each fragment is alone in its cell on a clean face, where a film that grows is crowded and rough. Energies are electronic, with no zero-point energy unless they say so. The slab is Ru56, with its lowest 28 atoms held, in a cell of 0.93 nm² by 22.5 Å, with a dipole correction. Its k-mesh is 2×2 shifted for structures and 3×3 for energies, which are extrapolated from a Gaussian smearing of 0.2 eV. Each energy had a search for lower electronic states. rev-vdW-DF2's also tested for a magnet, and the other methods have spin only where it found one. Wavenumbers are with the slab held still, so by the reduced mass the stretch of a bond to one of its atoms is too low, by up to about half where that atom is much the lighter. Reactants and products are each at their lowest found, and apart, from runs that aren't among those timed here. Free molecules and solids were relaxed in rev-vdW-DF2 too, in cells and meshes of their own, and each method has one cutoff for them and the slab. Atoms count as bonded within 1.22 times the sum of their covalent radii plus 0.1 Å, and hollows of different stacking aren't told apart.", "search": "The learned potential PET-MAD began 18 scans and 40 guesses with the bonds half made, and refined the lowest, which it also tried at 24 other places. Another learned potential climbed from 32 copies of the lowest tops. DFT tried 3 of the lowest paths, and a lower one may exist. Moves between sites and conformers are taken to be faster than the step. One calculator jumped between all these structures, which is the likely cause of any warning on its trajectory's energy.", "known_errors": ["Against 15 barriers of small molecules on Ru, Rh, Ir and NiAl, derived from measurements (three are those of functionals that match molecular beams, one of them RPBE), the mean absolute error was 0.41 eV (46% of the mean size) in rev-vdW-DF2, 0.50 (55%) in r²SCAN+rVV10, 0.35 (39%) in optB88-vdW and 0.16 (18%) in RPBE. On average rev-vdW-DF2 put the 7 from the gas 0.56 eV (77%) too low, the 5 splittings on the surface 0.29 eV (31%) too low and the 3 recombinations 0.28 eV (22%) too high. In rev-vdW-DF2, 29 differences between them of over 0.2 eV (0.87 on average) were 58% off, and 86% had the right sign. So rev-vdW-DF2 missed our pass mark (0.2 eV and 25%, with differences under 50% off and 85% right in sign). RPBE met it. Trends between faces are barely tested. No measured case had a halogen, a precursor or a large ligand, or was on Mo or a silicide.", "A random 162 steps were searched again on PET-MAD alone, about three times as hard and from another seed. In rev-vdW-DF2 its top was over 0.1 eV lower (about 14% of a typical barrier) in 24, and that much higher in 11. Only 10 of the lower ones were converged saddles that lead to the products, and those were at most 0.5 eV lower.", "As a test of the program alone, VASP made r²SCAN+rVV10 single points on the same structures for 1099 steps of smaller fragments without spin. Its barriers differed from our DFT code's by a mean 0.004 eV (0.6% of their mean size), and by at most 0.03."], "outcome": "The top is a saddle that was converged on DFT's forces, with a negative curvature along its mode. DFT relaxations from its two sides gave the structures before and after it. Those could stop at 0.05 eV/Å, so either may be a shelf and no true minimum.", "top_above_the_reactants_eV": {"rev-vdW-DF2": 0.96, "r²SCAN+rVV10": 1.02, "optB88-vdW": 0.99, "RPBE": 0.92, "range": "0.10 eV, 10% of their mean size (0.06 eV without RPBE)"}, "top_above_the_free_molecule_eV": {"rev-vdW-DF2": -4.28, "r²SCAN+rVV10": -4.77, "optB88-vdW": -3.99, "RPBE": -2.67, "range": "2.10 eV, 53% of their mean size (0.78 eV without RPBE)", "signs": "agree"}, "reaction_energy_eV": {"rev-vdW-DF2": 0.17, "r²SCAN+rVV10": 0.13, "optB88-vdW": 0.22, "RPBE": 0.13, "range": "0.09 eV, 55% of their mean size (0.09 eV without RPBE)", "signs": "agree"}, "rates": {"about": "By transition-state theory, at kT/h over the highest in free energy of the top and the two sides, with no tunnelling, diffusion or count of equivalent paths. Where two fragments meet, a constant is per site, and is to be multiplied by both coverages. The adsorbate's atoms vibrate harmonically on a rigid slab, with imaginary modes and those under 50 cm⁻¹ raised to that, which understates the entropy of what is loosely bound.", "°C": [200, 300, 400], "forward": {"rev-vdW-DF2_zero_point_change_to_the_top_eV": -0.15, "rev-vdW-DF2_prefactor_over_the_top_at_300_°C_per_s": "1.5e+13", "log10_rate_constant_per_s": {"rev-vdW-DF2": [4.4, 6.0, 7.2], "r²SCAN+rVV10": [3.8, 5.5, 6.7], "optB88-vdW": [4.2, 5.8, 7.0], "RPBE": [4.8, 6.4, 7.4], "range": [1.0, 0.9, 0.7], "range_without_RPBE": [0.6, 0.5, 0.5]}}, "backward": {"rev-vdW-DF2_zero_point_change_to_the_top_eV": -0.02, "rev-vdW-DF2_prefactor_over_the_top_at_300_°C_per_s": "8.5e+12", "log10_rate_constant_per_s": {"rev-vdW-DF2": [4.6, 6.1, 7.2], "r²SCAN+rVV10": [3.7, 5.3, 6.5], "optB88-vdW": [4.9, 6.4, 7.4], "RPBE": [4.6, 6.1, 7.2], "range": [1.2, 1.1, 0.9], "range_without_RPBE": [1.2, 1.1, 0.9]}}, "from_the_gas": {"about": "Of an ideal gas that is trapped at every collision, and then either leaves or takes this step, on 15 sites a nm².", "collisions_per_site_and_s_at_10_Pa": [9900.0, 9000.0, 8300.0], "log10_chance_per_collision": {"rev-vdW-DF2": [0.0, 0.0, 0.0], "r²SCAN+rVV10": [0.0, 0.0, 0.0], "optB88-vdW": [0.0, 0.0, 0.0], "RPBE": [0.0, 0.0, 0.0], "range": [0.0, 0.0, 0.0], "range_without_RPBE": [0.0, 0.0, 0.0]}}}, "in_rev-vdW-DF2": {"apart": {"CHCCHCO*": "C to 2 Ru (×3); C to 1 Ru; O to 2 Ru", "CCCHCO*": "C to 3 Ru (×2); C to 2 Ru; C to 1 Ru; O to 1 Ru", "H*": "H to 3 Ru"}, "along_the_path": {"before": {"eV_against_the_top_on_the_structures_mesh": -0.97, "parting_C1–H2_Å": 1.1, "bonded": "C to 2 Ru (×2); C to 1 Ru; C to 3 Ru; O to 1 Ru"}, "top": {"eV_against_the_top_on_the_structures_mesh": 0.0, "parting_C1–H2_Å": 1.65, "bonded": "C to 2 Ru (×2); H to 1 Ru; C to 1 Ru; C to 3 Ru; O to 1 Ru"}, "after": {"eV_against_the_top_on_the_structures_mesh": -0.64, "parting_C1–H2_Å": 2.97, "bonded": "C to 3 Ru (×2); H to 2 Ru; C to 2 Ru; C to 1 Ru; O to 1 Ru"}}, "at_the_top": {"bonds_to_the_slab_Å": {"C1–Ru(s)": [1.96, 2.0], "H2–Ru(s)": [1.69], "C3–Ru(s)": [2.07, 2.21], "C4–Ru(s)": [2.28], "C6–Ru(s)": [2.04, 2.37, 2.45], "O7–Ru(s)": [2.08]}, "own_bonds_Å": {"C1–C3": 1.4, "C3–C4": 1.42, "C4–H5": 1.1, "C4–C6": 1.44, "C6–O7": 1.3}, "bader_charge_e": -1.21, "bader_charges_e": {"C1": -0.35, "H2": -0.07, "C3": -0.25, "C4": -0.07, "H5": 0.08, "C6": 0.47, "O7": -1.02}, "work_function_eV": {"clean": 5.2, "with_it": 5.19}, "d_band_centre_of_the_bonded_atoms_when_clean_eV": -1.38, "largest_move_of_a_slab_atom_Å": 0.16, "wavenumbers_cm-1": "804i 159 198 256 340 358 385 423 443 459 514 577 684 823 1053 1102 1200 1321 1394 1701 3026", "structure_Å": "C1 0.00 0.00 1.12; H2 -0.82 -1.29 1.74; C3 1.37 -0.01 1.39; C4 2.12 -1.03 2.03; H5 1.67 -1.70 2.77; C6 3.48 -1.22 1.63; O7 4.17 -2.24 2.05; Ru(s) -0.86 1.39 0.05; Ru(s) -0.82 -1.48 0.06; Ru(s) 1.85 1.26 -0.17; Ru(s) 1.87 -1.48 -0.19; Ru(s) 4.16 -0.07 0.08; Ru(s) 4.16 -2.88 0.07"}}, "notes": ["No barrier was sought between the gas and its adsorbed state."], "run_times": ["a search for a fragment's poses with the learned potential PET-MAD (63 atoms): 683 s on 16 vCPUs (Intel Xeon).", "a search for a step's saddles with the learned potential PET-MAD (63 atoms): 329 s on 16 vCPUs (AMD EPYC).", "rev-vdW-DF2 search for a saddle and its ends in our DFT code, with the learned potential PET-MAD choosing the steps, 2 runs (63 atoms): 539 to 634 s each on 16 vCPUs (Intel Xeon).", "rev-vdW-DF2 relaxation of a slab in our DFT code (56 atoms): 27 s on 16 vCPUs (AMD EPYC).", "rev-vdW-DF2 single point on a slab in our DFT code, with a search for lower electronic states, 3 runs (56 to 63 atoms): 19 to 400 s each on 16 vCPUs (AMD EPYC, Intel Xeon).", "r²SCAN+rVV10 single point on a slab in our DFT code, with a search for lower electronic states, 2 runs (56 to 63 atoms): 134 to 171 s each on 16 vCPUs (AMD EPYC).", "optB88-vdW single point on a slab in our DFT code, with a search for lower electronic states, 2 runs (56 to 63 atoms): 38 to 45 s each on 16 vCPUs (AMD EPYC).", "RPBE single point on a slab in our DFT code, with a search for lower electronic states, 2 runs (56 to 63 atoms): 45 to 65 s each on 16 vCPUs (Intel Xeon).", "searches for saddles and their ends with a learned potential, and not DFT (63 atoms): 23 s on one shared H100.", "rev-vdW-DF2 force constants of an adsorbate by finite differences in our DFT code, 2 runs (63 atoms): 276 to 346 s each on 16 vCPUs (AMD EPYC, Intel Xeon)."]}